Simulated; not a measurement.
{"formula": "Zr2Cr4Si5", "space_group": "Ibam", "property": "vacancy", "of": {"defect": "Cr vacancy", "site": ["Cr", "8g", 0, 0.3098, 0.25], "charge": 0}, "method": {"name": "r²SCAN supercell, relaxed in a fixed cell", "program": "dft", "known_error": "In 25 pure metals the vacancy's energy was 0.3 eV from the measured one on average and up to 1.1 eV off; no alloy or metallic compound was checked, and of magnetic compounds only two oxides, whose O vacancies were 0.3 and 0.9 eV too high."}, "notes": ["It is in an antiferromagnetic supercell of 88 atoms that repeats every 9.3 Å.", "In the compound the chemical potential of Cr is at most its element's, and wherever it is lower, the vacancy costs less by as much.", "An element's sites are numbered in the order in which the structure lists them.", "The remaining notes are on the crystal's structure and ground state.", "r²SCAN puts the magnetic metals Cr, Fe and Co too low in energy beside many of their compounds, so one that has been made can seem unstable, most of all where that element is among its competing phases.", "r²SCAN can give a metal moments that are too large, or that the real one lacks, and can choose the wrong order."], "caution": "The crystal's structure or ground state is in some doubt; see the notes after the results.", "values": {"formation_energy_with_its_atom_put_in_its_element_eV": 1.66, "the_same_with_no_atom_moved_eV": 1.87, "element_as": "antiferromagnetic bcc Cr (space group Im-3m)", "change_of_net_moment_muB": 2.3}, "structure": {"cell": {"a": 7.671, "b": 16.182, "c": 4.983}, "sites": [["Zr", "8j", 0.1226, 0.1416, 0], ["Cr", "8g", 0, 0.3098, 0.25], ["Cr", "8j", 0.2456, 0.4391, 0], ["Si", "4a", 0, 0, 0.25], ["Si", "8j", 0.0744, 0.5633, 0], ["Si", "8j", 0.2062, 0.7882, 0]], "relaxed_in": "r²SCAN", "starting_structure": "a measured one from the Crystallography Open Database"}, "ground_state": {"method": "r²SCAN", "program": "dft", "energy_above_hull_meV_per_atom": 18, "magnetic_order": "antiferromagnetic"}, "notes_on_the_results": {"notes": ["Of the sites that DFT relaxed, the cheapest is Cr1.", "Relaxing moves the nearest atoms: 6 Si by between 0.17 Å inwards and 0.02 Å outwards; 2 Cr by 0.03 Å inwards.", "A learned potential (PET-OMat) gave DFT its first guesses, and found no other low minimum by pushing the atoms around this vacancy. Also relaxed: Cr2, 0.02 eV higher (its largest move is Si's 0.16 Å).", "The remaining notes are on the crystal's structure and ground state.", "In its magnetic order, a distortion shifts atoms by up to 0.03 Å, which is averaged out in the structure that is given."]}, "run_times": {"this_property": ["The learned potential PET-OMat, relaxations of a supercell with a vacancy (87 atoms, 2 defect positions): 30 s on 16 vCPUs (AMD EPYC).", "r²SCAN relaxation in a fixed cell, 3 runs (18 k-points, spin-polarised): from 3.4 min (88 atoms, 5 steps) to 3.8 min (87 atoms, 5 steps) on 16 vCPUs (AMD EPYC), summing to 11 min.", "r²SCAN single point, 4 runs (spin-polarised): from 33 s (22 atoms, 72 k-points) to 3.7 min (22 atoms, 560 k-points) on 16 vCPUs (AMD EPYC), summing to 8.9 min.", "r²SCAN single point, 2 runs (87 atoms, 140 k-points, spin-polarised): 9.3 to 9.8 min each on 32 vCPUs (AMD EPYC).", "Together these used 16 vCPU-hours.", "Its runs, timed or not, include those on the perfect crystal, but not any shared ones behind its element's energy."]}}